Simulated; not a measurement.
{"step": "CH3CH2OH* → CH2CH2OH* + H*", "covered_by": "hfac*, 2 in the cell, or 1.3 a nm²", "abbreviations": {"hfac": "hexafluoroacetylacetonate, C5HO2F6"}, "face": "Rh(111)", "about": "Part of a network of reactions for the thermal atomic layer deposition of Rh on itself. The slab was cut from the crystal at rev-vdW-DF2's lattice (a = 3.811 Å), and is 6.6 Å thick, with its lowest 50% of atoms held. In rev-vdW-DF2's tests of this slab with Cl, CO and an adatom, a finer k-mesh than the energies' moved an energy of adsorption by up to 0.01 eV (0.6%), a wider cell (where the site was the same) by 0.04 eV (2.1%), and more held layers by 0.06 eV (3.0%), where the percentages are of those energies' mean size. The clean slab has no moment in rev-vdW-DF2, but r²SCAN+rVV10 has a magnetic state that is 3 meV an atom lower, which isn't used.", "method": "Plane-wave PAW DFT in our DFT code. rev-vdW-DF2 made the structures and vibrations, from starts that learned potentials proposed, and r²SCAN+rVV10, optB88-vdW and RPBE are single points on those structures. optB88-vdW is close kin to rev-vdW-DF2, so their agreement shows little. RPBE has no dispersion, so it binds large fragments too weakly, to the slab and to each other. A star marks what is adsorbed. Energies are electronic, with no zero-point energy unless they say so. PET-MAD ran with D3 dispersion. The slab is Rh100, with its lowest 50 atoms held, in a cell of 1.57 nm² by 25 Å, with a dipole correction. Its k-mesh is 2×2 shifted for structures and 3×3 for energies, which are extrapolated from a Gaussian smearing of 0.2 eV. Each energy had a search for lower electronic states. rev-vdW-DF2's also tested for a magnet, and the other methods have spin only where it found one. In a bond or a structure the slab's atoms are marked (s) and the layer's (l), and z is from the slab's highest atom under the layer alone. Atoms count as bonded within 1.22 times the sum of their covalent radii plus 0.1 Å, and hollows of different stacking aren't told apart. Wavenumbers are with the slab held still, so by the reduced mass the stretch of a bond to one of its atoms is too low, by up to about half where that atom is much the lighter. The layer is held still too, so the stretch of a heavy atom's bond to one of its light atoms can be several times too low. The layer's copies are spectators, and whatever the equation names is added to them. Every structure has that same count, which stay whole on the slab but are arranged anew, and its energy is taken against the layer alone, as its own search arranged it, which needn't be the lowest way. What is added can squeeze the spectators into the rest of a small cell, which can cost more than on a wide face at this coverage. Only a metal atom that is added, bare or in a complex, may bond to spectators, and not if one of its ligands is their like. Any other bond to one counts as another species, and so as another step. Whether such a layer would form, or last at a process's temperature, isn't tested here. Each reactant and product is at its lowest found, in a cell of its own with the whole layer.", "the_layer_alone_in_rev-vdW-DF2": {"copies_by_their_bonds": {"C to 1 Rh (×3); O to 1 Rh; O to 2 Rh": 2}}, "search": "The learned potential PET-MAD began 18 scans and 40 guesses with the bonds half made, tried tops in 64 further arrangements of the spectators, and refined the lowest. DFT tried 3 of its lowest paths, and a lower one may exist. Moves between sites, of the spectators too, are taken to be faster than the step.", "known_errors": ["Against 15 barriers of small molecules on Ru, Rh, Ir and NiAl, derived from measurements (three are those of functionals that match molecular beams, one of them RPBE), the mean absolute error was 0.41 eV (46% of the mean size) in rev-vdW-DF2, 0.50 (55%) in r²SCAN+rVV10, 0.35 (39%) in optB88-vdW and 0.16 (18%) in RPBE. On average rev-vdW-DF2 put the 7 from the gas 0.56 eV (77%) too low, the 5 splittings on the surface 0.29 eV (31%) too low and the 3 recombinations 0.28 eV (22%) too high. In rev-vdW-DF2, 29 differences between them of over 0.2 eV (0.87 on average) were 58% off, and 86% had the right sign. So rev-vdW-DF2 missed our pass mark (0.2 eV and 25%, with differences under 50% off and 85% right in sign). RPBE met it. Trends between faces are barely tested. No measured case had a halogen, a precursor or a large ligand, or was on Mo or a silicide.", "That check is of clean faces. Among spectators only two values were checked, water's binding among O on Ru and CO's barrier to burning among O on Rh (with 0.44 of a layer, against the measured 0.5), and the mean absolute error was 0.18 eV (20% of the mean size) in rev-vdW-DF2, 0.33 (37%) in r²SCAN+rVV10, 0.18 (21%) in optB88-vdW and 0.27 (30%) in RPBE. These are too few for a pass.", "A lower arrangement may exist. A fragment that is no step's reactant has seldom had such a start.", "Of 161 random states and tops on covered faces, a search twice as long from another seed found one lower by over 0.1 eV for 29 (18%), by 1.12 eV at most, and only a higher one for 25. It found one for 1 of the 2 that had none.", "In 14 random cases with no spin in the narrower cells, VASP's r²SCAN+rVV10 gave the saddles' heights over their two ends within 0.008 eV of this program's on average (1.0% of their mean size), and 0.04 eV at worst."], "outcome": "The top is a saddle that was converged on DFT's forces, with a negative curvature along its mode. DFT relaxations from its two sides gave the structures before and after it. Those could stop at 0.05 eV/Å, so either may be a shelf and no true minimum.", "top_above_the_reactants_eV": {"covered": {"rev-vdW-DF2": 0.67, "r²SCAN+rVV10": 0.65, "optB88-vdW": 0.79, "RPBE": 0.89, "range": "0.24 eV, 32% of their mean size (0.14 eV without RPBE)"}, "clean": {"rev-vdW-DF2": 0.64, "r²SCAN+rVV10": 0.59, "optB88-vdW": 0.74, "RPBE": 0.91}}, "top_above_the_free_molecule_eV": {"covered": {"rev-vdW-DF2": -0.55, "r²SCAN+rVV10": -0.78, "optB88-vdW": -0.54, "RPBE": 0.71, "range": "1.49 eV, 231% of their mean size (0.24 eV without RPBE)", "signs": "differ, but only by RPBE's"}, "clean": {"rev-vdW-DF2": -0.12, "r²SCAN+rVV10": -0.36, "optB88-vdW": -0.07, "RPBE": 0.96}}, "top_above_the_products_eV": {"covered": {"rev-vdW-DF2": 0.58, "r²SCAN+rVV10": 0.64, "optB88-vdW": 0.62, "RPBE": 0.59, "range": "0.06 eV, 10% of their mean size (0.06 eV without RPBE)"}, "clean": {"rev-vdW-DF2": 0.68, "r²SCAN+rVV10": 0.74, "optB88-vdW": 0.7, "RPBE": 0.63}}, "reaction_energy_eV": {"covered": {"rev-vdW-DF2": 0.09, "r²SCAN+rVV10": 0.01, "optB88-vdW": 0.16, "RPBE": 0.3, "range": "0.29 eV, 207% of their mean size (0.15 eV without RPBE)", "signs": "too near zero to tell"}, "clean": {"rev-vdW-DF2": -0.04, "r²SCAN+rVV10": -0.15, "optB88-vdW": 0.05, "RPBE": 0.28}}, "rise_of_the_top_from_the_clean_face_eV": {"rev-vdW-DF2": -0.43, "r²SCAN+rVV10": -0.42, "optB88-vdW": -0.47, "RPBE": -0.25, "range": "0.22 eV, 56% of their mean size (0.05 eV without RPBE)", "signs": "agree"}, "rates": {"about": "By transition-state theory, at kT/h over the highest in free energy of the top and the two sides, with no tunnelling, diffusion or count of equivalent paths. Where two fragments meet, a constant is per site, and is to be multiplied by both coverages. The adsorbate's atoms vibrate harmonically on a rigid slab, with imaginary modes and those under 50 cm⁻¹ raised to that, which understates the entropy of what is loosely bound. They leave out the layer's own vibrations and the entropy of its arrangements.", "°C": [200, 300, 400], "forward": {"rev-vdW-DF2_zero_point_change_to_the_top_eV": -0.16, "rev-vdW-DF2_prefactor_over_the_top_at_300_°C_per_s": "1.0e+12", "log10_rate_constant_per_s": {"rev-vdW-DF2": [6.5, 7.5, 8.2], "r²SCAN+rVV10": [6.7, 7.6, 8.3], "optB88-vdW": [5.3, 6.5, 7.3], "RPBE": [4.2, 5.6, 6.6], "range": [2.5, 2.0, 1.7], "range_without_RPBE": [1.4, 1.1, 1.0]}}, "backward": {"rev-vdW-DF2_zero_point_change_to_the_top_eV": -0.01, "rev-vdW-DF2_prefactor_over_the_top_at_300_°C_per_s": "7.8e+12", "log10_rate_constant_per_s": {"rev-vdW-DF2": [6.8, 7.9, 8.7], "r²SCAN+rVV10": [6.1, 7.4, 8.2], "optB88-vdW": [6.3, 7.5, 8.3], "RPBE": [6.7, 7.8, 8.6], "range": [0.7, 0.5, 0.5], "range_without_RPBE": [0.7, 0.5, 0.5]}}, "from_the_gas": {"about": "Of an ideal gas that is trapped at every collision, and then either leaves or takes this step, on 15 sites a nm². It assumes a free way to where the path begins, which may be a ready hole in the layer, so the real chance may be orders of magnitude lower.", "collisions_per_site_and_s_at_10_Pa": [12000.0, 11000.0, 10000.0], "log10_chance_per_collision_if_the_way_in_is_free": {"rev-vdW-DF2": [0.0, -0.1, -0.4], "r²SCAN+rVV10": [0.0, 0.0, 0.0], "optB88-vdW": [0.0, -0.1, -0.5], "RPBE": [-11.8, -10.6, -9.6], "range": [11.8, 10.6, 9.6], "range_without_RPBE": [0.0, 0.1, 0.5]}}}, "in_rev-vdW-DF2": {"apart": {"CH3CH2OH*": "O to 1 Rh", "CH2CH2OH*": "C to 1 Rh; O to 1 Rh", "H*": "H to 3 Rh"}, "along_the_path": {"before": {"eV_against_the_top_on_the_structures_mesh": -0.66, "parting_C1–H3_Å": 1.11, "bonded": "O to 1 Rh"}, "top": {"eV_against_the_top_on_the_structures_mesh": 0.0, "parting_C1–H3_Å": 1.55, "bonded": "C to 1 Rh; H to 1 Rh; O to 1 Rh"}, "after": {"eV_against_the_top_on_the_structures_mesh": -0.34, "parting_C1–H3_Å": 2.29, "bonded": "C to 1 Rh; H to 3 Rh; O to 1 Rh"}}, "at_the_top": {"bonds_to_the_slab_Å": {"C1–Rh(s)": [2.24], "H3–Rh(s)": [1.66], "O8–Rh(s)": [2.14]}, "own_bonds_Å": {"C1–H2": 1.09, "C1–H4": 1.1, "C1–C5": 1.51, "C5–H6": 1.1, "C5–H7": 1.1, "C5–O8": 1.45, "O8–H9": 1.0}, "bader_charge_e": 0.12, "bader_charges_e": {"C1": -0.14, "H2": 0.07, "H3": 0.02, "H4": 0.05, "C5": 0.47, "H6": 0.05, "H7": 0.04, "O8": -1.05, "H9": 0.61}, "work_function_eV": {"the_layer_alone": 5.93, "with_it": 5.5}, "wavenumbers_cm-1": "874i 106 129 188 215 327 339 388 479 715 753 883 892 1018 1095 1145 1212 1320 1344 1383 1417 1677 2917 2944 2962 3048 3169", "to_the_nearest_spectators_Å": ["H9–O(l) 1.77", "H6–O(l) 2.77"], "structure_Å": "C1 0.00 0.00 2.14; H2 -0.25 1.06 2.26; H3 -0.54 -0.99 1.08; H4 -0.74 -0.56 2.74; C5 1.38 -0.39 2.63; H6 1.56 -1.47 2.52; H7 1.49 -0.13 3.70; O8 2.49 0.23 1.93; H9 2.64 1.19 2.17; Rh(s) -0.14 0.12 -0.09; Rh(s) 2.54 0.12 -0.20; O(l) 3.44 2.74 1.85; O(l) 3.98 -2.59 1.80"}}, "notes": ["Some of the clean face's values are from a cell of another width."], "doubts": ["The barrier to getting through the layer from the gas has no estimate here, and may be what limits this step."], "run_times": ["a search for a fragment's layers with the learned potential PET-MAD (184 atoms): 4,902 s on 16 vCPUs (AMD EPYC).", "anneals by molecular dynamics, and relaxations with a learned potential, and not DFT (128 atoms): 99 s on one shared H100.", "relaxations with a learned potential, and not DFT (128 atoms): 2 s on one shared H100.", "rev-vdW-DF2 relaxation of a slab in our DFT code, 4 runs (128 atoms): 282 to 428 s each on 16 vCPUs (AMD EPYC).", "rev-vdW-DF2 single point on a slab in our DFT code, with a search for lower electronic states, 4 runs (128 to 137 atoms): 104 to 2,932 s each on 16 vCPUs (AMD EPYC, Intel Xeon).", "a search for a fragment's poses with the learned potential PET-MAD (109 atoms): 846 s on 16 vCPUs (AMD EPYC).", "a search for a step's saddles with the learned potential PET-MAD, 2 runs (109 to 137 atoms): 491 to 1,434 s each on 16 vCPUs (AMD EPYC).", "a search for a fragment's poses among spectators with the learned potential PET-MAD (137 atoms): 1,011 s on 16 vCPUs (Intel Xeon).", "rev-vdW-DF2 search for a saddle and its ends in our DFT code, with the learned potential PET-MAD choosing the steps (137 atoms): 2,471 s on 16 vCPUs (Intel Xeon).", "r²SCAN+rVV10 single point on a slab in our DFT code, with a search for lower electronic states, 2 runs (128 to 137 atoms): 494 to 762 s each on 16 vCPUs (Intel Xeon).", "optB88-vdW single point on a slab in our DFT code, with a search for lower electronic states, 2 runs (128 to 137 atoms): 371 to 548 s each on 16 vCPUs (Intel Xeon).", "RPBE single point on a slab in our DFT code, with a search for lower electronic states, 2 runs (128 to 137 atoms): 91 to 215 s each on 16 vCPUs (AMD EPYC, Intel Xeon).", "rev-vdW-DF2 force constants of an adsorbate by finite differences in our DFT code, 2 runs (137 atoms): 822 to 1,514 s each on 16 vCPUs (AMD EPYC)."]}